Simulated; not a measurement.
{"formula": "Ba3Sr3InGa2", "space_group": "P-62m", "property": "electric field gradients and quadrupole couplings", "method": {"name": "r²SCAN", "program": "dft", "known_error": "In our tests on 74 crystals, none a known magnet or with a U, 83 quadrupole couplings lay typically 10% from the measured ones, but small ones can be far off, and in four salts with nearly degenerate d orbitals Fe's Mössbauer splittings were mostly 1.6 to 3 times too large."}, "notes": ["The gradients are for atoms at rest. Vzz is the tensor's principal value of largest size. A coupling is the size of eQVzz/h, for the isotope's tabulated quadrupole moment Q (Stone, IAEA, INDC(NDS)-0833, 2021).", "Spin–orbit coupling is left out, which can move the gradients at and beside In. In our tests it moved some heavy elements' by next to nothing, and Bi's in Bi₂Se₃ by over half."], "caution": "Some of these results are doubtful; see the notes after them.", "structure": {"cell": {"a": 8.652, "c": 5.638}, "sites": [["Ba", "3f", 0.4169, 0, 0], ["Sr", "3g", 0.7373, 0, 0.5], ["In", "1a", 0, 0, 0], ["Ga", "2d", "1/3", "2/3", 0.5]], "relaxed_in": "r²SCAN", "starting_structure": "a calculated one from the Alexandria database"}, "values": {"sites": {"Ba": {"Vzz_1e21_V_per_m2": 6.09, "asymmetry": 0.09, "isotope": "137Ba", "quadrupole_coupling_size_MHz": 34.8, "highest_NQR_line_MHz": 17.4}, "Sr": {"Vzz_1e21_V_per_m2": 2.16, "asymmetry": 0.57, "isotope": "87Sr", "quadrupole_coupling_size_MHz": 15.9, "highest_NQR_line_MHz": 2.58}, "In": {"Vzz_1e21_V_per_m2": -6.43, "asymmetry": 0.08, "isotope": "115In", "quadrupole_coupling_size_MHz": 120, "highest_NQR_line_MHz": 20.0}, "Ga": {"Vzz_1e21_V_per_m2": 6.54, "asymmetry": 0.85, "Vzz_axis": "at right angles to c", "isotope": "69Ga", "quadrupole_coupling_size_MHz": 27.0, "highest_NQR_line_MHz": 15.1}}}, "ground_state": {"method": "r²SCAN", "program": "dft", "energy_above_hull_meV_per_atom": 41, "magnetic_order": "antiferromagnetic"}, "notes_on_the_results": {"notes": ["By Löwdin's projections, Ga's p orbital along the axis of Vzz holds 0.68 electrons, and the two across it 0.87 each on average. These counts move charge from anions to cations, so they compare only between sites with like neighbours, and to about 0.03 electron. In our tests an imbalance of under 0.2 electron followed the gradient poorly.", "At Ba, Sr and In, a coarser mesh of k-points may change the gradient by up to a quarter, or by 0.04 × 10²¹ V/m² where it is small.", "The gradients are those of the magnetic state, whose order, uneven filling of the orbitals or slight distortion can give a site a gradient or an asymmetry that the structure's symmetry forbids. Where it makes a site's atoms differ, the largest is given. Vzz runs from +5.78 to +6.09 at Ba and from +1.54 to +2.16 at Sr. An NQR line leaves out the hyperfine field of that order, which would split it.", "Where the asymmetry is near 1, Vzz's sign and axis say little.", "The remaining notes are on the crystal's structure and ground state.", "Only some starts reach its moments, and DFT often gives such a metal moments that the real one lacks, so this one's may not be real.", "In its magnetic order, a distortion strains the crystal by up to 2.0% and shifts atoms by up to 0.08 Å, which is averaged out in the structure that is given."]}, "run_times": {"this_property": ["r²SCAN single point with electric field gradients, 2 runs (18 atoms, spin-polarised): 89 s (120 k-points) and 3.3 min (270 k-points) on 16 vCPUs (AMD EPYC).", "r²SCAN single point (18 atoms, 120 k-points, spin-polarised): 79 s on 16 vCPUs (AMD EPYC).", "Together these used 98 vCPU-minutes."]}}